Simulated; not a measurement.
{"series": "ring-C6* (ring-C6 is a ring of bare carbon atoms, C6), on the clean faces of conductors", "what_changes": "the face", "about": "These values are gathered from the members' own records, and the series may have further members that aren't given here. A pair of members is compared in the methods that have both. The methods disagree on it if two put it in opposite orders, each by more than any stated margin, and it's otherwise too close to tell if one is within that margin. Signs are counted likewise. A percentage is null where the mean size is within the margin. Agreement between methods doesn't show that they're right.", "quantities": [{"quantity": "the energy of 6 CH4(g) → ring-C6* + 12 H2(g), in eV", "methods_and_checks": ["Plane-wave PAW DFT. rev-vdW-DF2 made the structures and vibrations, from starts that learned potentials proposed, and r²SCAN+rVV10, optB88-vdW and RPBE are single points on those structures. optB88-vdW is close kin to rev-vdW-DF2, so their agreement shows little, and RPBE has no dispersion, so it binds large fragments too weakly. A star marks what is adsorbed. Each fragment is alone in its cell on a clean face, where a film that grows is crowded and rough. Energies are electronic, with no zero-point energy unless they say so. Against 9 binding energies of H, O and small molecules on Ru, Rh and Ir, derived from measurements, the mean absolute error was 0.33 eV (29% of the mean size) in rev-vdW-DF2, 0.49 (43%) in r²SCAN+rVV10, 0.33 (29%) in optB88-vdW and 0.29 (25%) in RPBE. In rev-vdW-DF2, all of them were too strong. RPBE's error is mostly that of NH₃ and two alkanes, which it binds too weakly or not at all. In rev-vdW-DF2, 7 differences between them of over 0.2 eV (0.61 on average) were 25% off, and 100% had the right sign. So rev-vdW-DF2 missed our pass mark (0.2 eV and 25%, with differences under 50% off and 85% right in sign). Trends between faces are barely tested. No measured case had a halogen, a precursor or a large ligand, or was on Mo or a compound. No measured case had B, Si, P, a bare cluster or a C–C scission, and the error in an energy of formation grows with each atom."], "members": [{"member": "Al₃Sc(111)", "rev-vdW-DF2": 9.37, "r²SCAN+rVV10": 10.58, "optB88-vdW": 9.18, "RPBE": 11.33}, {"member": "Al₃Ta(110)", "rev-vdW-DF2": 11.85, "r²SCAN+rVV10": 13.43, "optB88-vdW": 11.64, "RPBE": 14.05}, {"member": "Al₃Ti(110)", "note": "It moves an atom of the slab by 0.84 Å, so it doesn't simply lie on the face as that was cut.", "rev-vdW-DF2": 10.54, "r²SCAN+rVV10": 12.1, "optB88-vdW": 10.3, "RPBE": 12.85}, {"member": "C54-TiSi₂(111)", "note": "It moves an atom of the slab by 1.5 Å, so it doesn't simply lie on the face as that was cut.", "rev-vdW-DF2": 10.65, "r²SCAN+rVV10": 12.15, "optB88-vdW": 10.64, "RPBE": 12.73}, {"member": "CoAl(110)", "rev-vdW-DF2": 11.51, "r²SCAN+rVV10": 12.38, "optB88-vdW": 11.75, "RPBE": 13.46}, {"member": "CoSi(100)", "note": "It moves an atom of the slab by 0.78 Å, so it doesn't simply lie on the face as that was cut.", "rev-vdW-DF2": 12.46, "r²SCAN+rVV10": 13.54, "optB88-vdW": 12.48, "RPBE": 14.41}, {"member": "CoSi₂(111)", "rev-vdW-DF2": 13.22, "r²SCAN+rVV10": 14.25, "optB88-vdW": 13.33, "RPBE": 14.88}, {"member": "CsCl-type RuSi(110)", "note": "It moves an atom of the slab by 1.37 Å, so it doesn't simply lie on the face as that was cut.", "rev-vdW-DF2": 11.62, "r²SCAN+rVV10": 12.86, "optB88-vdW": 11.41, "RPBE": 13.75}, {"member": "Ir(111)", "rev-vdW-DF2": 10.1, "r²SCAN+rVV10": 10.93, "optB88-vdW": 10.43, "RPBE": 12.14}, {"member": "Ir(211)", "rev-vdW-DF2": 10.55, "r²SCAN+rVV10": 11.42, "optB88-vdW": 10.81, "RPBE": 12.63}, {"member": "IrAl(110)", "rev-vdW-DF2": 12.29, "r²SCAN+rVV10": 13.56, "optB88-vdW": 12.36, "RPBE": 14.16}, {"member": "IrSi(011)", "rev-vdW-DF2": 11.96, "r²SCAN+rVV10": 13.13, "optB88-vdW": 12.17, "RPBE": 13.9}, {"member": "MnP-type RhSi(011)", "rev-vdW-DF2": 12.68, "r²SCAN+rVV10": 14.16, "optB88-vdW": 12.69, "RPBE": 14.6}, {"member": "Mo(110)", "rev-vdW-DF2": 7.74, "r²SCAN+rVV10": 8.56, "optB88-vdW": 8.06, "RPBE": 9.66}, {"member": "Mo(321)", "rev-vdW-DF2": 8.22, "r²SCAN+rVV10": 9.11, "optB88-vdW": 8.58, "RPBE": 10.23}, {"member": "Mo₃Si(110)", "rev-vdW-DF2": 11.2, "r²SCAN+rVV10": 12.54, "optB88-vdW": 11.3, "RPBE": 13.06}, {"member": "NbSi₂(10-12)", "note": "It moves an atom of the slab by 1.19 Å, so it doesn't simply lie on the face as that was cut.", "rev-vdW-DF2": 9.71, "r²SCAN+rVV10": 11.04, "optB88-vdW": 9.74, "RPBE": 11.67}, {"member": "NiAl(110)", "rev-vdW-DF2": 12.86, "r²SCAN+rVV10": 14.01, "optB88-vdW": 12.79, "RPBE": 14.87}, {"member": "NiSi(111)", "note": "It moves an atom of the slab by 1.54 Å, so it doesn't simply lie on the face as that was cut.", "rev-vdW-DF2": 10.47, "r²SCAN+rVV10": 11.38, "optB88-vdW": 10.5, "RPBE": 12.11}, {"member": "NiSi₂(111)", "note": "It moves an atom of the slab by 1.34 Å, so it doesn't simply lie on the face as that was cut.", "rev-vdW-DF2": 13.8, "r²SCAN+rVV10": 15.25, "optB88-vdW": 13.63, "RPBE": 15.37}, {"member": "PtSi(011)", "rev-vdW-DF2": 12.93, "r²SCAN+rVV10": 14.18, "optB88-vdW": 12.87, "RPBE": 14.56}, {"member": "Rh(111)", "rev-vdW-DF2": 10.35, "r²SCAN+rVV10": 11.23, "optB88-vdW": 10.61, "RPBE": 12.43}, {"member": "Rh(211)", "rev-vdW-DF2": 10.15, "r²SCAN+rVV10": 11.15, "optB88-vdW": 10.41, "RPBE": 12.27}, {"member": "RhAl(110)", "rev-vdW-DF2": 12.82, "r²SCAN+rVV10": 14.12, "optB88-vdW": 12.82, "RPBE": 14.76}, {"member": "Ru(0001)", "rev-vdW-DF2": 9.52, "r²SCAN+rVV10": 10.53, "optB88-vdW": 9.79, "RPBE": 11.55}, {"member": "Ru(10-15)", "rev-vdW-DF2": 9.24, "r²SCAN+rVV10": 10.29, "optB88-vdW": 9.54, "RPBE": 11.36}, {"member": "RuAl(100)", "rev-vdW-DF2": 13.06, "r²SCAN+rVV10": 14.47, "optB88-vdW": 13.0, "RPBE": 14.61}, {"member": "TaSi₂(10-12)", "note": "It moves an atom of the slab by 1.18 Å, so it doesn't simply lie on the face as that was cut.", "rev-vdW-DF2": 9.8, "r²SCAN+rVV10": 11.08, "optB88-vdW": 9.84, "RPBE": 11.76}, {"member": "tetragonal MoSi₂(112)", "rev-vdW-DF2": 11.98, "r²SCAN+rVV10": 13.29, "optB88-vdW": 11.93, "RPBE": 13.84}, {"member": "tetragonal WSi₂(112)", "note": "It moves distant atoms of the slab by up to 0.41 Å, so its energy may include a change of the face itself. ", "rev-vdW-DF2": 11.7, "r²SCAN+rVV10": 12.98, "optB88-vdW": 11.66, "RPBE": 13.57}, {"member": "γ-TiAl(110)", "note": "It moves an atom of the slab by 1.53 Å, so it doesn't simply lie on the face as that was cut.", "rev-vdW-DF2": 9.69, "r²SCAN+rVV10": 11.03, "optB88-vdW": 9.56, "RPBE": 11.68}, {"member": "δ-Ni₂Si(100)", "rev-vdW-DF2": 12.84, "r²SCAN+rVV10": 14.03, "optB88-vdW": 12.94, "RPBE": 14.67}, {"member": "θ-CuAl₂(001)", "note": "It moves an atom of the slab by 0.91 Å, so it doesn't simply lie on the face as that was cut.", "rev-vdW-DF2": 11.51, "r²SCAN+rVV10": 12.78, "optB88-vdW": 11.29, "RPBE": 13.15}], "agreement": {"margin": 0.05, "all methods but RPBE": {"on_each_member's_sign": {"agree": 33, "disagree": 0}, "on_each_pair's_order": {"agree": 484, "disagree": 25, "too_close_to_tell": 19}}, "all methods": {"on_each_member's_sign": {"agree": 33, "disagree": 0}, "on_each_pair's_order": {"agree": 474, "disagree": 35, "too_close_to_tell": 19}}, "r²SCAN+rVV10 against rev-vdW-DF2": {"on_each_member's_sign": {"agree": 33, "disagree": 0}, "on_each_pair's_order": {"agree": 503, "disagree": 9, "too_close_to_tell": 16}, "mean_difference": 1.19, "mean_absolute_difference_as_percent_of_the_mean_size": 10.6, "mean_absolute_difference_in_changes_between_members_as_percent_of_their_mean_size": 14.6}, "optB88-vdW against rev-vdW-DF2": {"on_each_member's_sign": {"agree": 33, "disagree": 0}, "on_each_pair's_order": {"agree": 501, "disagree": 12, "too_close_to_tell": 15}, "mean_difference": 0.0503, "mean_absolute_difference_as_percent_of_the_mean_size": 1.4, "mean_absolute_difference_in_changes_between_members_as_percent_of_their_mean_size": 12.0}, "RPBE against rev-vdW-DF2": {"on_each_member's_sign": {"agree": 33, "disagree": 0}, "on_each_pair's_order": {"agree": 502, "disagree": 12, "too_close_to_tell": 14}, "mean_difference": 1.93, "mean_absolute_difference_as_percent_of_the_mean_size": 17.3, "mean_absolute_difference_in_changes_between_members_as_percent_of_their_mean_size": 11.6}}}]}